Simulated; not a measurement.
{"film": "amorphous GeSe₂", "guest": "Y", "method": "Plane-wave PAW DFT in our DFT code, at Γ, in fixed periodic cells with one added atom of the guest. Many starts were proposed by a learned potential, and r²SCAN found every structure here, with a cutoff of 330 eV, coarse grids and a held total spin. Energies are single points at those structures, with a free spin and the program's search for lower electronic states, in r²SCAN, r²SCAN+rVV10 and PBEsol at 570 eV, and in HSE06 and DD-PBE0 at 510 eV. (The cutoffs are smooth, and the program's warnings quote their upper ends, 10% higher.) Another method may prefer another site, spin or path than r²SCAN's. DD-PBE0 is PBE0 with 1/ε∞ of exact exchange, here 0.18. A full shell with a wide gap was tested for a magnetic state only in r²SCAN. There is no spin–orbit coupling, and no thermal or zero-point term. A cell's highest filled and lowest empty Kohn–Sham levels are given where they lie at the guest, shifted for its images, which can put them outside the gap.", "cells": "The film is modelled by 6 periodic cells, with no surface, which were chosen from 10 for a low energy and a wide gap. First a learned NEP potential quenched them from the melt at a median rate of about 0.5 K/ps under 0.3 GPa, and the learned PET-MAD-S 1.6 annealed those. r²SCAN, in an earlier build of our DFT code, then aged each by keeping whichever of over 100 local disturbances lowered it, and r²SCAN+rVV10 relaxed it to zero stress. This record uses 3 of them. ", "check_against_measurements": "We found no measured energy of solution or charge level to check these against. In As₂Se₃, cells with Cu, Ag or Au are stablest at −1 at mid-gap, while tracers of all three drift as about +1 in the real glass. In HSE06, +1 lies under 0.1 eV higher (4% of the gap or less). The guest's Bader charge is nearly the same at both, so the glass holds the two further electrons. Ten ions' bonds in silica, two silicate glasses and As₂Se₃ were a mean of 3.7% from those in X-ray absorption, and mostly too long, which missed our mark of 3%. The measured ions have compensating charges nearby, which these lack, and six are in a glass of another composition.", "known_errors": "Cells scatter by a median 0.14 eV, and in 10 trials another seed's first search moved the stablest energy by a mean of 0.15 eV (each about 6% of a typical one), and at worst by 0.65 eV. In cells four times as large, 9 energies at charge +1 moved by a mean of 0.02 eV (about 1%), 16 at +2 by 0.10 eV (2%), and 10 at higher charges by 0.25 eV (5%), and at worst by 0.53 eV. About a tenth of charged sites have a potential that is centred away from the guest, and can be further off. VASP's r²SCAN, at the same structures, differed from 21 energies of solution by a mean of 0.04 eV (1.5%). A search twice as hard found a site over 0.1 eV lower for 16 of 81 charges, and ended that much higher for 3. Real films have rarer and deeper sites, and other defects, than a few small cells do, and their density may differ.", "film_alone": {"atoms_in_a_cell": {"Ge": 34, "Se": 68}, "density_g_per_cm3": 4.15, "r²SCAN_permittivity_at_Γ_as_a_median_of_three_cells": {"static": 7.86, "optical": 5.7}, "flaws_summed_over_these_cells": {"Ge with 2 bonds": 5, "Ge with 3 bonds": 3, "Se with 3 bonds": 4, "Se with 1 bonds": 1}}, "definitions": "An energy of solution is that of moving one atom from its own crystal (hcp Y, relaxed in each semilocal method on a dense mesh), or from the vacuum, to the lowest site found in a cell. Any electrons go to or from the middle of that method's gap. A real contact sets another Fermi level, and each eV higher adds the charge × 1 eV, so a negative energy needn't mean that the metal dissolves. A charge is the whole cell's, and needn't be the guest's oxidation state. Its images are corrected by Kumagai and Oba's scheme. Charges from 0 to +3 were tried. A learned potential relaxed over 100 starts in a cell, in its voids and its bonds, and at each charge r²SCAN relaxed the lowest few and some others. The guest replaces no atom, so a slow reaction with the film could end lower. A charge has values only if r²SCAN leaves no loose electron, hole or spin in the film in at least half of the cells, though the film's own bonds may take up or give a pair of electrons. A level under 0 or over the gap lies in a band. Two of the film's atoms count as bonded up to 0.33 Å over their covalent radii's sum, unless both are Si, Ge, B or P and they share two or more N, O or C neighbours. A bond is listed as broken or made only if their distance also changes by over 0.5 Å, and a metal's contacts with metals, Si or Ge aren't listed.", "stablest_charge_at_mid-gap": {"r²SCAN": "+1", "r²SCAN+rVV10": "+1", "PBEsol": "+1", "HSE06": "+1", "DD-PBE0": "+1"}, "its_mean_energy_of_solution_eV": {"from_its_crystal": {"r²SCAN": -4.31, "r²SCAN+rVV10": -4.45, "PBEsol": -4.19}, "from_the_free_atom": {"r²SCAN": -8.42, "r²SCAN+rVV10": -8.79, "PBEsol": -8.81, "HSE06": -8.23, "DD-PBE0": -8.18}}, "references'_moments_μB": {"the_free_atom": 1.0, "an_atom_of_its_crystal": {"r²SCAN": 0.7, "r²SCAN+rVV10": 0.6, "PBEsol": 0.0}}, "methods_agree_on": {"the_stablest_charge": true, "the_sign_from_its_crystal": true, "the_sign_from_the_free_atom": true}, "by_charge": {"+1": {"mean_from_its_crystal_eV": {"r²SCAN": -4.31, "r²SCAN+rVV10": -4.45, "PBEsol": -4.19}, "mean_from_the_free_atom_eV": {"r²SCAN": -8.42, "r²SCAN+rVV10": -8.79, "PBEsol": -8.81, "HSE06": -8.23, "DD-PBE0": -8.18}, "r²SCAN_lowest_sites": {"cell 1": {"from_its_crystal_eV": -4.21, "charge_correction_in_that_eV": 0.2, "film's_bonds_changed": {"broken": {"Ge–Se": 1}}, "neighbours_Å": "Se 2.74, Se 2.85, Se 2.91, Se 2.94, Se 2.95, Ge 3.19, Se 3.33, Se 3.55", "guest's_Bader_charge_e": 1.91, "cell's_moment_μB": 0, "atoms_within_3.6_Å_of_the_guest_xyz": "Se 1.65 -0.83 -2.02; Se 0.47 2.62 -1.01; Se -1.96 -0.08 -2.15; Se -0.18 1.45 2.55; Se -0.17 -2.95 -0.07; Ge 1.71 -2.17 1.58; Se -2.96 -0.56 1.40; Se 3.09 1.60 0.70; Ge -0.29 3.39 1.07"}, "cell 2": {"from_its_crystal_eV": -4.04, "charge_correction_in_that_eV": 0.18, "film's_bonds_changed": {"broken": {"Ge–Se": 1}}, "neighbours_Å": "Se 2.75, Se 2.85, Se 2.91, Se 2.92, Se 2.95, Se 3.08", "guest's_Bader_charge_e": 1.94, "cell's_moment_μB": 0, "atoms_within_3.6_Å_of_the_guest_xyz": "Se 1.84 -1.99 -0.43; Se -2.14 -1.76 -0.64; Se 0.32 0.30 -2.88; Se 0.08 -0.79 2.81; Se 0.55 2.66 1.17; Se -2.11 1.71 -1.46; Ge 1.49 -1.75 -2.68; Ge -2.11 -0.42 -2.84"}, "cell 3": {"from_its_crystal_eV": -4.67, "charge_correction_in_that_eV": 0.19, "film's_bonds_changed": {"broken": {"Se–Se": 1}}, "neighbours_Å": "Se 2.76, Se 2.79, Se 2.80, Se 2.95, Se 3.10, Se 3.10", "guest's_Bader_charge_e": 1.94, "cell's_moment_μB": 0, "atoms_within_3.6_Å_of_the_guest_xyz": "Se -1.06 0.28 2.53; Se -2.33 -0.91 -1.23; Se 2.02 1.50 -1.23; Se 1.29 -2.33 -1.27; Se 2.07 -0.33 2.28; Se -1.45 2.70 -0.49; Ge -0.99 -2.55 -2.10; Ge 3.32 0.85 0.52; Ge -1.78 2.34 1.89"}}}, "+3": {"mean_from_its_crystal_eV": {"r²SCAN": -2.01, "r²SCAN+rVV10": -2.17, "PBEsol": -2.14}, "mean_from_the_free_atom_eV": {"r²SCAN": -6.12, "r²SCAN+rVV10": -6.5, "PBEsol": -6.75, "HSE06": -5.96, "DD-PBE0": -5.94}, "r²SCAN_lowest_sites": {"cell 1": {"from_its_crystal_eV": -2.04, "charge_correction_in_that_eV": 1.48, "film's_bonds_changed": "none", "neighbours_Å": "Se 2.84, Se 2.85, Se 2.87, Se 2.98, Se 3.04, Se 3.04", "guest's_Bader_charge_e": 1.99, "cell's_moment_μB": 0, "atoms_within_3.6_Å_of_the_guest_xyz": "Se 1.23 1.88 1.74; Se 2.52 -0.24 -1.31; Se 0.49 -2.80 0.40; Se -0.55 -1.52 -2.50; Se -2.20 1.76 -1.14; Se -2.30 0.01 1.99"}, "cell 2": {"from_its_crystal_eV": -1.77, "charge_correction_in_that_eV": 1.54, "film's_bonds_changed": "none", "neighbours_Å": "Se 2.78, Se 2.90, Se 2.91, Se 3.01, Se 3.05, Se 3.08, Se 3.17, Ge 3.49", "guest's_Bader_charge_e": 1.97, "cell's_moment_μB": 0, "atoms_within_3.6_Å_of_the_guest_xyz": "Se -1.03 0.89 2.42; Se 0.06 2.05 -2.05; Se 1.96 -1.84 1.13; Se 2.31 1.68 0.94; Se 0.11 -1.77 -2.49; Se -2.94 0.05 -0.90; Se -1.42 -2.81 0.35; Ge -2.20 -2.09 -1.74"}, "cell 3": {"from_its_crystal_eV": -2.23, "charge_correction_in_that_eV": 1.53, "film's_bonds_changed": "none", "neighbours_Å": "Se 2.75, Se 2.85, Se 2.88, Se 2.93, Se 2.97, Se 3.11, Ge 3.12, Se 3.20", "guest's_Bader_charge_e": 1.92, "cell's_moment_μB": 0, "atoms_within_3.6_Å_of_the_guest_xyz": "Se 0.70 2.43 -1.10; Se 0.58 -2.11 -1.82; Se 1.02 0.97 2.51; Se -2.73 0.56 0.90; Se -2.57 0.20 -1.49; Se -1.08 -2.35 1.74; Ge 2.22 2.10 0.60; Se 3.20 -0.08 -0.01; Ge -1.77 -2.02 -2.25"}}}}, "charges_with_no_value": {"0": "In r²SCAN much of the spin lies in the film, away from the guest, in most or all of the cells.", "+2": "In r²SCAN a hole lies in the film, or in a new bond between its anions, in most or all of the cells."}, "doubts": ["Some of these results are doubtful; see the notes after them."], "notes_on_the_results": {"doubts": ["At charge +1 in cell 1, the guest binds to or undoes a flaw of the cell's own (Ge with 2 bonds, Ge with 3 bonds), which may hold some of the charge, and may be rarer in a real film.", "At charge +1 in cell 3, the guest binds to or undoes a flaw of the cell's own (Se with 1 bonds), which may hold some of the charge, and may be rarer in a real film.", "At charge +3 in cell 1, the guest binds to or undoes a flaw of the cell's own (Ge with 2 bonds, Se with 3 bonds), which may hold some of the charge, and may be rarer in a real film.", "At charge +3 in cell 1, the film ends 0.15 eV lower in r²SCAN once the guest is taken out again, and that gain isn't counted.", "At charge +3 in cell 3, the guest binds to or undoes a flaw of the cell's own (Se with 1 bonds), which may hold some of the charge, and may be rarer in a real film."]}, "run_times": ["the guest's starting places, by geometry alone, 3 runs: 8 s each on 4 vCPUs (AMD EPYC 9755).", "relaxations with a learned potential, and not DFT, 24 runs (103 atoms): 2 to 22 s each on one shared H100.", "relaxations at each charge, in r²SCAN at the searches' cutoff, in our DFT code, 3 runs (103 atoms): 126 to 136 s each on one H100.", "single points in r²SCAN, then r²SCAN+rVV10, then PBEsol, with the search for lower states, in our DFT code, 9 runs (102 to 103 atoms): 239 to 757 s each on 8 vCPUs (AMD EPYC, AMD EPYC 9755).", "single points in HSE06, then DD-PBE0, with the search for lower states, in our DFT code, 3 runs (102 atoms): 45 to 49 s each on one H200.", "single points in HSE06, then DD-PBE0, with the search for lower states, in our DFT code, 6 runs (103 atoms): 49 to 66 s each on one H100.", "relaxations of the film with the guest taken out, in r²SCAN at the searches' cutoff, in our DFT code, 3 runs (102 atoms): 475 to 560 s each on 4 vCPUs (AMD EPYC 9755).", "single points in r²SCAN, with the search for lower states, in our DFT code, 2 runs (102 atoms): 224 to 371 s each on 8 vCPUs (AMD EPYC 9755).", "the free atom in r²SCAN, in our DFT code (1 atoms): 145 s on 8 vCPUs (AMD EPYC).", "the free atom in r²SCAN+rVV10, in our DFT code (1 atoms): 207 s on 8 vCPUs (AMD EPYC).", "the free atom in PBEsol, in our DFT code (1 atoms): 84 s on 8 vCPUs (AMD EPYC).", "the free atom in HSE06, in our DFT code (1 atoms): 171 s on 8 vCPUs (AMD EPYC).", "the free atom in DD-PBE0, in our DFT code (1 atoms): 85 s on 8 vCPUs (AMD EPYC).", "the guest's own crystal, relaxed in r²SCAN, in our DFT code (2 atoms): 64 s on 8 vCPUs (AMD EPYC).", "the guest's own crystal, relaxed in r²SCAN+rVV10, in our DFT code (2 atoms): 63 s on 8 vCPUs (AMD EPYC).", "the guest's own crystal, relaxed in PBEsol, in our DFT code (2 atoms): 26 s on 8 vCPUs (AMD EPYC)."]}